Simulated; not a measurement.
{"material": "Pbcn V₂C(110) on Fm-3m PaN(110)", "family": "joints between two conductors", "design": {"substrate": "PaN", "film": "V2C", "fit": 1}, "method": "One abrupt interface between two stoichiometric slabs in vacuum, at 0 K, with the film strained to the substrate. Indices are on the axes of each space group's standard setting. Each crystal was relaxed beforehand in r²SCAN+rVV10 in VASP. The learned potential PET-MAD ranked its faces and endings, and with D3 chose the arrangement, and but for magnetic metals and some other magnets set the film's thinning and inner displacements and each slab's far face, which DFT holds as they are. r²SCAN+rVV10 in our DFT code (PAW, 480 eV, dipole correction) relaxed up to 6 Å on each side of the interface, and the same atoms of each slab alone, for up to three pairs of endings. The values are those of the pair with the highest work of separation less the cost of its two cuts, which is the potential's less what the bare slabs gain in DFT.", "check_against_measurements": {"summary": "The works were compared with published values for 30 pairs. The 6 pairs of solid elements, whose values rest on estimated surface energies, were 0.27 J/m² off (root mean square), but the 24 of a metal on a carbide, nitride or boride, mostly measured as liquid drops and then raised by 28% (the median by which the solid metals' calculated surface energies exceed their liquids' measured surface tensions), were 1.3 J/m² too high on average, and their differences hardly beat predicting none (1.15 against 1.26 J/m²). The work functions of 41 faces, nearly all of elements, were 0.31 eV off, and 0.11 eV too low on average. Works between other compounds, and the distance, are unchecked. About a fifth of the library was added after this comparison: most of its magnets, ordered alloys and semimetals, every crystal of over 24 atoms, and those with Pr, Nd or a noble gas.", "properties": {"work of separation": {"bar": "missed, with an error in a change of 1.18 J/m², against a bar of 0.45 and 1.44 for predicting no change", "least_change_taken_as_resolved": "1.45 J/m²"}, "contact potential": {"bar": "missed, with an error in a change of 0.41 eV, against a bar of 0.30 and 0.82 for predicting no change", "least_change_taken_as_resolved": "0.45 eV"}}}, "warnings": ["Nothing tests how far the two crystals would react in time, or whether this interface could be grown. Other faces, endings or oxygen contents can give very different values."], "substrate": {"formula": "PaN", "space_group": "Fm-3m", "lattice_lengths_A": [4.935, 4.935, 4.935], "face": "(110)", "cells_in_the_ending": 1, "outer_planes_before_relaxing": "PaN, PaN at 1.7 Å", "on_the_relaxed_bare_face": "each element's outermost atom lies at a depth of 0.0 Å for Pa and 0.2 Å for N", "bare_work_function_eV": 2.81}, "film": {"formula": "V2C", "space_group": "Pbcn", "lattice_lengths_A": [4.504, 5.737, 4.997], "face": "(110)", "cells_in_the_ending": 1, "outer_planes_before_relaxing": "V₂, V₂C₂ at 0.9 Å, V₂C₂ at 1.8 Å, V₂ at 2.7 Å", "on_the_relaxed_bare_face": "each element's outermost atom lies at a depth of 0.0 Å for V and 0.4 Å for C", "note": "The lattice lengths are the unstrained crystal's, and the bare levels the strained film's.", "bare_work_function_eV": 3.27}, "fit": "1 cell of V₂C(110) on 2 of PaN(110), with [001] along [001], in 34.4 Å² and 76 atoms; the film is strained by −1.2% and −4.3% in the plane and +1.9% along its normal", "values": {"work_of_separation_J_per_m2": 4.12, "shortest_distance_across_A": 1.94, "contact_potential_eV": 0.46}, "standard_errors": {"work_of_separation_J_per_m2": 0.07, "contact_potential_eV": 0.18, "shortest_distance_across_A": 0.04}, "definitions": {"work_of_separation_J_per_m2": "The energy to part the interface into two relaxed slabs, with the film still strained.", "shortest_distance_across_A": "The shortest distance between an atom of the substrate and one of the film.", "contact_potential_eV": "The film's work function less the substrate's, on the bare faces that join.", "standard_errors": "Rough allowances for tied endings, a field in a slab, charge in r²SCAN's bands or a semimetal's gap on the k-mesh. They aren't statistical, and leave out the method's own error."}, "search": ["the learned potential PET-MAD, with D3's dispersion, relaxed 30 placings of 3 pairs of endings, and has a work of separation of 4.29 J/m² for this one", "PaN ends, before relaxing and in one cell of its face, in PaN, PaN at 1.7 Å", "V₂C ends, before relaxing and in one cell of its face, in V₂, V₂C₂ at 0.9 Å, V₂C₂ at 1.8 Å, V₂ at 2.7 Å"], "other_endings": ["in the same DFT with V₂C ending in V₂, V₂ at 0.9 Å, V₂C₂ at 1.7 Å, V₂C₂ at 2.7 Å, which ranks 0.11 J/m² behind: contact potential +0.82 eV and work of separation 4.26 J/m², with a bare work function of 3.62 eV for V₂C and V–N nearest across (its joined cell's furthest atom, of V, moved 0.68 Å)", "in the same DFT with V₂C ending in V₂C₂, V₂C₂ at 1.0 Å, V₂ at 1.8 Å, V₂ at 2.7 Å, which ranks 1.19 J/m² behind: contact potential +1.30 eV and work of separation 3.22 J/m², with a bare work function of 4.11 eV for V₂C and V–N nearest across (its joined cell's furthest atom, of N, moved 0.46 Å)", "another pair of endings ties with the first, in this ranking or in the potential's alone, so its values could have come first"], "bonding": "shortest distance across 1.94 Å (V–N, the film's atom first); contacts within 1.17 times their covalent radii and 0.7 Å of both atoms' shortest: V–N 5.8 per nm² at 1.94 Å, C–Pa 5.8 per nm² at 2.45 Å", "structure": {"cell_A": [[0.0, 4.935, 0.0], [-6.98, 0.0, 0.0], [0.0, 0.0, 38.4]], "symbols": "Pa N Pa N Pa N Pa N Pa N Pa N Pa N Pa N Pa N Pa N Pa N Pa N Pa N Pa N V V V V C C C C V V V V V V V V C C C C V V V V V V V V C C C C V V V V V V V V C C C C V V V V", "substrate_atoms": 28, "positions_from_the_learned_potential_A": [[-3.48, 4.9, 6.55], [-3.49, 2.54, 6.68], [-1.74, 2.45, 8.11], [-1.75, 4.93, 8.09], [-3.48, 0.0, 9.91], [-3.49, 2.48, 9.99], [-1.74, 2.47, 11.67], [-1.74, 4.94, 11.67], [-3.49, 4.9, 13.41], [-3.48, 2.43, 13.42], [-1.72, 2.42, 15.23], [-1.81, 4.87, 15.12], [-3.63, 4.65, 16.93], [-3.46, 2.24, 16.71], [-6.97, 4.9, 6.55], [-6.98, 2.54, 6.68], [-5.23, 2.45, 8.11], [-5.24, 4.93, 8.09], [-6.97, 0.0, 9.91], [-6.98, 2.48, 9.99], [-5.23, 2.47, 11.67], [-5.23, 4.94, 11.67], [-6.98, 0.04, 13.41], [-6.97, 2.53, 13.42], [-5.21, 2.51, 15.23], [-5.3, 0.09, 15.11], [-0.14, 0.29, 16.92], [-6.95, 2.72, 16.71], [-4.19, 0.85, 31.85], [-0.68, 4.1, 31.85], [-1.74, 1.64, 31.03], [-5.24, 3.32, 31.03], [-3.47, 2.52, 31.33], [-6.95, 2.43, 31.33], [-4.56, 0.03, 30.15], [-1.07, 4.93, 30.15], [-6.32, 0.87, 30.24], [-2.83, 4.08, 30.25], [-3.83, 1.68, 29.31], [-0.34, 3.28, 29.31], [-1.48, 0.85, 28.4], [-4.97, 4.1, 28.4], [-5.98, 1.6, 27.54], [-2.49, 3.35, 27.54], [-0.76, 2.47, 27.51], [-4.25, 2.48, 27.5], [-1.84, 0.01, 26.61], [-5.33, 0.01, 26.61], [-3.6, 0.89, 26.55], [-0.1, 4.07, 26.55], [-1.11, 1.62, 25.7], [-4.61, 3.34, 25.7], [-5.8, 0.86, 24.81], [-2.3, 4.08, 24.81], [-3.31, 1.59, 23.96], [-6.8, 3.34, 23.96], [-5.07, 2.47, 23.91], [-1.58, 2.47, 23.9], [-6.16, 4.93, 23.0], [-2.66, 0.01, 23.0], [-0.93, 0.88, 22.95], [-4.41, 4.06, 22.95], [-5.43, 1.6, 22.12], [-1.94, 3.34, 22.12], [-3.09, 0.87, 21.2], [-6.58, 4.07, 21.2], [-0.61, 1.57, 20.29], [-4.1, 3.37, 20.3], [-2.35, 2.49, 20.37], [-5.84, 2.45, 20.38], [-3.43, 0.08, 19.31], [-6.92, 4.85, 19.3], [-5.21, 0.81, 19.49], [-1.72, 4.13, 19.48], [-2.77, 1.83, 18.52], [-6.24, 3.11, 18.52]], "relaxed_positions_A": [[-3.48, 4.9, 6.55], [-3.49, 2.54, 6.68], [-1.74, 2.45, 8.11], [-1.75, 4.93, 8.09], [-3.48, 0.0, 9.91], [-3.49, 2.48, 9.99], [-1.74, 2.47, 11.67], [-1.74, 4.94, 11.67], [-3.49, 4.91, 13.42], [-3.48, 2.42, 13.41], [-1.72, 2.45, 15.18], [-1.79, 4.9, 15.18], [-3.62, 4.67, 16.94], [-3.42, 2.27, 16.73], [-6.97, 4.9, 6.55], [-6.98, 2.54, 6.68], [-5.23, 2.45, 8.11], [-5.24, 4.93, 8.09], [-6.97, 0.0, 9.91], [-6.98, 2.48, 9.99], [-5.23, 2.47, 11.67], [-5.23, 4.94, 11.67], [-6.98, 0.03, 13.42], [-6.97, 2.52, 13.41], [-5.21, 2.48, 15.18], [-5.28, 0.04, 15.18], [-0.13, 0.27, 16.94], [-6.91, 2.67, 16.73], [-4.16, 0.85, 31.91], [-0.66, 4.1, 31.91], [-1.72, 1.64, 31.09], [-5.21, 3.32, 31.09], [-3.44, 2.52, 31.38], [-6.93, 2.43, 31.39], [-4.53, 0.03, 30.2], [-1.04, 4.93, 30.2], [-6.29, 0.87, 30.3], [-2.8, 4.08, 30.31], [-3.8, 1.68, 29.36], [-0.31, 3.28, 29.37], [-1.45, 0.85, 28.46], [-4.94, 4.1, 28.46], [-5.95, 1.6, 27.6], [-2.46, 3.35, 27.6], [-0.73, 2.47, 27.57], [-4.22, 2.48, 27.56], [-1.81, 0.01, 26.66], [-5.3, 0.01, 26.67], [-3.57, 0.89, 26.6], [-0.08, 4.07, 26.61], [-1.08, 1.62, 25.76], [-4.58, 3.34, 25.76], [-5.77, 0.86, 24.86], [-2.27, 4.08, 24.87], [-3.28, 1.59, 24.02], [-6.77, 3.34, 24.02], [-5.04, 2.47, 23.96], [-1.55, 2.47, 23.96], [-6.11, 4.93, 23.05], [-2.62, 0.01, 23.05], [-0.88, 0.89, 22.99], [-4.37, 4.05, 22.99], [-5.39, 1.61, 22.15], [-1.9, 3.33, 22.15], [-3.08, 0.87, 21.24], [-6.57, 4.07, 21.24], [-0.6, 1.55, 20.33], [-4.09, 3.39, 20.33], [-2.35, 2.49, 20.39], [-5.84, 2.45, 20.4], [-3.43, 0.1, 19.36], [-6.92, 4.84, 19.36], [-5.22, 0.8, 19.52], [-1.73, 4.14, 19.52], [-2.77, 1.85, 18.51], [-6.25, 3.09, 18.51]], "largest_force_eV_per_A": 0.022}, "run_times": ["structure search with the learned potential PET-MAD and D3 (76 atoms): 172 s on 16 vCPUs (Intel Xeon).", "r²SCAN+rVV10 relaxation of a slab in our DFT code, 4 runs (28 to 76 atoms): 304 to 3,438 s each on 16 vCPUs (AMD EPYC, Intel Xeon).", "r²SCAN+rVV10 single point of a slab in our DFT code, 4 runs (28 to 76 atoms): 184 to 2,418 s each on 16 vCPUs (AMD EPYC, Intel Xeon).", "r²SCAN+rVV10 relaxation of a slab in our DFT code, 3 runs (48 atoms): 49 to 143 s each on 16 vCPUs (AMD EPYC, Intel Xeon).", "r²SCAN+rVV10 single point of a slab in our DFT code, 3 runs (48 atoms): 48 to 75 s each on 16 vCPUs (AMD EPYC)."]}